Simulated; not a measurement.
{"property": "formation energy and charge levels of a defect in a 2D semiconductor or insulator", "host": "monolayer HfS₂ (1T)", "formula": "HfS2", "defect": "an adatom of Ca", "symbol": "Ca_ad", "series": ["Adatoms on monolayer HfS₂, with what is put in changing", "Monolayers with Ca as an adatom, with the host changing"], "method": "Plane-wave PAW DFT in our DFT code, on a free-standing monolayer that repeats only in its plane, with no symmetry and no vibrations. r²SCAN+rVV10 made 77 rough relaxations in a cell of 36 sites at one k-point, from different sites, remade bonds, random moves and net spins, and from the lowest neutral shapes among 120 relaxations in a learned potential. The search had no starts from the learned potential PET-MAD. In 3,051 other cases its starts gave a neutral form over 0.1 eV (4% of a typical gap) below the other first starts' in 1.0%, and such a form of another defect in 2.4%. That test covered only neutral states. r²SCAN+rVV10 relaxed the lowest few at each charge in the main cell of 108 sites at Γ, and HSE06, which has no dispersion here, relaxed the lowest few of those, and each charge's shape at the next. r²SCAN+rVV10 also tried HSE06's lowest. rev-vdW-DF2 relaxed only r²SCAN+rVV10's lowest, or failing that HSE06's. Each of these three functionals has its own lattice, which is held. Forces were brought under 0.025 eV/Å. The charges from −2 to +2 were tried. The screened hybrid is a single point on HSE06's structure. It is r²SCAN with a share of exact exchange that follows the sheet's calculated screening, from 10% at short range to 100% at long range. Spin–orbit coupling is only in the values that name it, which are single points with any moment along the normal. Each listed charge's lowest state in the main cell was tested by our DFT code's search for lower electronic states. A charged cell is corrected to a lone defect by our own form of the dielectric-slab correction (after Komsa and others, Phys. Rev. X 4, 031044), with r²SCAN+rVV10's static polarisabilities and the far atoms' potentials.", "lab_check_and_known_error": "This kind missed its lab check for levels, sites and ionisation energies, and passed it for the type of doping. The levels were measured by tunnelling in Mo and W dichalcogenides on substrates, while these sheets are free, and are themselves uncertain by 0.1 to 0.35 eV. With spin–orbit shifts added, HSE06's one-electron levels missed 21 measured depths by 0.30 eV on average (14% of the gap, against a mark of 10%), mostly by being shallower, and ordered 87% of clearly different pairs rightly. Its charge transition levels missed 12 by 0.29 eV (15%), the screened hybrid's by 0.27 (14%), and both ordered only 55% rightly. HSE06 had the measured type of doping in 24 of 26 cases, and the site, shape or spin in 10 of 14, some of them measured on thicker crystals, and two hosts' ionisation energies missed by 3% on average. Before doubtful measurements were set aside those were 25 of 29, 10 of 15 and, for three hosts, 6%. No formation energy was checked against a measurement. In r²SCAN+rVV10, and mostly in Mo and W dichalcogenides, a cell about twice as large moved formation energies and levels by 0.02 eV on average (under 1% of the mean energy or gap), though a shallow carrier's can move by 0.2. In that functional VASP repeated 49 formation energies to 0.02 eV on average (0.7% of their mean size), and 99 levels to under 0.01 eV (0.3% of the gap). In 59 cases from across this kind, a search with three times the starts found an HSE06 state that was over 0.1 eV lower (4% of a typical gap) at 10 of 195 charges, by up to 0.85 eV, though at none in a Mo or W dichalcogenide.", "definitions": "A defect counts as named while its guests stay near their sites and no other atom leaves its own by most of a bond. Other defects of the same atoms, such as swaps, weren't searched in full. Charge transition levels are thermodynamic, between the lowest shapes and spins found at each charge, and include the weakly screened energy of charging a sheet in vacuum. Of the band gaps, only the screened hybrid's and G₀W₀'s have that energy too, so a level just beyond another method's edge (a negative depth) can be inside a free sheet's gap. The screened hybrid's depths can be a few tenths of an eV too large, as its gap is mostly wider than G₀W₀'s and lacks spin–orbit coupling. A substrate or a dielectric would narrow the gap, and make donors and acceptors shallower. A carrier spreads over the cell if its mean weight on the outer half of the atoms is over 60% of that on all. A charge that is only such a carrier isn't counted, and a method that doesn't hold a charge has no value for its levels. A defect that is positive at mid-gap acts as a donor, and one that is negative as an acceptor, while a neutral one may still be a deep trap. There two charges are given where a level lies within 0.1 eV, and a neutral defect's spread carrier counts as given up. The screening length is 2π times the in-plane polarisability. One-electron levels are Kohn–Sham eigenvalues above that method's valence band, aligned by the far atoms with no charge correction. They're among the ten bands on either side of the last filled one, less those that spread over the cell. Without spin or spin–orbit coupling each holds two electrons. HSE06's solid reservoirs have r²SCAN+rVV10's cells, which are scaled to its own minimum unless they hold layers, chains or molecules. In a limit that is rich in one of the host's elements, the monolayer sets the other's, and no further compound is considered. A method in which the monolayer is unstable against its elements has no such limits. Heights count from the bent sheet, and nearest atoms are in Å from the defect's middle, with z along the normal. Moments are Hirshfeld's. A small v is a vacancy.", "notes": ["Ca_ad(0) has a spin that may depend on the cell and its k-point, since carriers spread over the cell.", "At the charge -1, HSE06 didn't hold a further electron at the defect.", "At the charge -2, r²SCAN+rVV10 didn't hold a further electron at the defect."], "host_values": {"lattice_constants_Å": {"HSE06": [3.649], "r²SCAN+rVV10": [3.633], "rev-vdW-DF2": [3.629]}, "bonds_in_HSE06_Å": {"Hf–S": [2.55]}, "band_gap_eV": {"HSE06": 2.18, "screened hybrid": 3.05, "r²SCAN+rVV10": 1.63, "rev-vdW-DF2": 1.22, "r²SCAN+rVV10 with spin–orbit coupling": 1.56, "G₀W₀ from r²SCAN, on HSE06's structure": 3.04}, "valence_band_from_the_vacuum_eV": {"HSE06": -7.06, "screened hybrid": -7.5, "r²SCAN+rVV10": -6.71, "rev-vdW-DF2": -6.52, "r²SCAN+rVV10 with spin–orbit coupling": -6.64}, "static_screening_length_in_r²SCAN+rVV10_Å": 101.8, "carriers_trapped_by_the_perfect_sheet": {"about": "In the same cells and methods, the sheet with no defect was searched for a pair of holes or of electrons that traps itself, from joined atoms and broken bonds, and in HSE06 for a single carrier, from a few distortions. A positive depth means that they are lower trapped than in the band, and a negative one that the state is metastable. No barrier to trapping was calculated, and none of this was checked against a measurement.", "states": [{"carriers": "two holes", "structure_in_HSE06": "Of the host's atoms, these have drawn together: S–S from 3.65 to 2.09 Å. Of the host's atoms, these have drawn apart: Hf–S from 2.55 to 3.66 Å (×2). The sheet bends by 0.2 Å across the cell.", "transition": "(+2/0)", "above_the_valence_band_eV": {"HSE06": -0.27, "screened hybrid": 0.06, "r²SCAN+rVV10": -0.7}}]}, "formation_energy_eV_per_formula_unit": {"HSE06": -5.32, "r²SCAN+rVV10": -5.21, "rev-vdW-DF2": -4.72}}, "formation_energy_when_neutral_eV": {"caution": "Some of these results are doubtful; see the notes after them.", "from fcc Ca": {"HSE06": -1.12, "r²SCAN+rVV10": -1.57, "rev-vdW-DF2": -1.72}, "notes_on_the_results": {"caution": ["A carrier spreads over the cell, so this value depends on the cell's size. In r²SCAN+rVV10 it moves by +0.14 eV from Γ to the zone's boundary."]}}, "energy_released_as_the_free_neutral_atom_joins_the_sheet_eV": {"HSE06": 2.92, "r²SCAN+rVV10": 3.78, "rev-vdW-DF2": 3.59}, "charge_with_the_Fermi_level_at_mid_gap": {"HSE06": "+2", "screened hybrid": "+2", "r²SCAN+rVV10": "+2", "rev-vdW-DF2": "+2 or +1"}, "charges_stable_within_the_gap": {"HSE06": [2, 1, 0], "screened hybrid": [2, 1, 0]}, "charge_transition_levels": [{"transition": "(+2/+1)", "caution": "Some of these results are doubtful; see the notes after them.", "from_the_vacuum_eV": {"HSE06": -5.55, "screened hybrid": -5.54, "r²SCAN+rVV10": -5.71, "rev-vdW-DF2": -5.91, "r²SCAN+rVV10 with spin–orbit coupling": -5.7}, "above_the_valence_band_eV": {"HSE06": 1.51, "screened hybrid": 1.96, "r²SCAN+rVV10": 1.0, "rev-vdW-DF2": 0.61, "r²SCAN+rVV10 with spin–orbit coupling": 0.94}, "below_the_conduction_band_eV": {"HSE06": 0.67, "screened hybrid": 1.1, "r²SCAN+rVV10": 0.62, "rev-vdW-DF2": 0.61, "r²SCAN+rVV10 with spin–orbit coupling": 0.62}, "notes_on_the_results": {"caution": ["A carrier spreads over the cell, so this is a shallow, band-like level whose depth is mostly set by the cell's size, above all in the screened hybrid. In r²SCAN+rVV10 it moves by +0.05 eV from Γ to the zone's boundary."]}}, {"transition": "(+1/0)", "caution": "Some of these results are doubtful; see the notes after them.", "from_the_vacuum_eV": {"HSE06": -5.18, "screened hybrid": -5.16, "r²SCAN+rVV10": -5.35, "rev-vdW-DF2": -5.54, "r²SCAN+rVV10 with spin–orbit coupling": -5.34}, "above_the_valence_band_eV": {"HSE06": 1.87, "screened hybrid": 2.34, "r²SCAN+rVV10": 1.36, "rev-vdW-DF2": 0.97, "r²SCAN+rVV10 with spin–orbit coupling": 1.3}, "below_the_conduction_band_eV": {"HSE06": 0.31, "screened hybrid": 0.72, "r²SCAN+rVV10": 0.27, "rev-vdW-DF2": 0.25, "r²SCAN+rVV10 with spin–orbit coupling": 0.26}, "notes_on_the_results": {"caution": ["A carrier spreads over the cell, so this is a shallow, band-like level whose depth is mostly set by the cell's size, above all in the screened hybrid. In r²SCAN+rVV10 it moves by +0.07 eV from Γ to the zone's boundary."]}}], "agreement_of_the_methods": "HSE06, r²SCAN+rVV10 and rev-vdW-DF2 agree on the sign of the formation energy from the elements, and span 0.60 eV, or 35% of the largest. HSE06, screened hybrid, r²SCAN+rVV10 and rev-vdW-DF2 agree on its charge at mid-gap, though a level lies close to there. From the vacuum, the 4 functionals' (+2/+1) levels span 0.37 eV, or 17% of HSE06's gap. From the vacuum, the 4 functionals' (+1/0) levels span 0.38 eV, or 17% of HSE06's gap.", "states": [{"charge": 2, "method": "HSE06", "net_spin_μB": 0, "structure": "One Ca lies 1.67 Å beyond the sheet's outer plane of atoms, in line with a site of S on the sheet's far side along the normal, with 3 S at 2.65 Å and 3 Hf at 3.88 Å.", "Bader_charges_e": ["Ca +1.60"], "one_electron_levels_in_the_gap_eV": {"HSE06": [], "r²SCAN+rVV10 with spin–orbit coupling": []}, "charge_correction_eV": 2.46, "nearest_atoms": ["Ca 0.00 0.00 3.01", "S 1.79 1.04 1.36", "S 0.00 -2.08 1.36", "S -1.80 1.04 1.36", "Hf -0.01 2.17 -0.21", "Hf 1.87 -1.08 -0.21", "Hf -1.88 -1.08 -0.21"], "next_states_found": [{"higher_by_eV": {"HSE06": 0.14}, "net_spin_μB": 0, "structure": "One Ca lies 1.75 Å beyond the sheet's outer plane of atoms, in line with a site of Hf along the normal, with 3 S at 2.68 Å and 1 Hf at 3.47 Å. The sheet bends by 0.2 Å across the cell."}]}, {"charge": 1, "method": "HSE06", "net_spin_μB": 1, "structure": "One Ca lies 1.62 Å beyond the sheet's outer plane of atoms, in line with a site of S on the sheet's far side along the normal, with 3 S at 2.63 Å and 3 Hf at 3.83 (×2) and 3.84 Å.", "largest_moments_μB": ["Hf 0.06"], "Bader_charges_e": ["Ca +1.58"], "electrons_spread_over_the_cell": 1, "one_electron_levels_in_the_gap_eV": {"HSE06": [], "r²SCAN+rVV10 with spin–orbit coupling": []}, "charge_correction_eV": 0.77, "nearest_atoms": ["Ca 0.00 0.00 2.95", "S 0.00 -2.09 1.36", "S 1.81 1.03 1.35", "S -1.82 1.03 1.36", "Hf 0.00 2.16 -0.19", "Hf -1.88 -1.09 -0.21", "Hf 1.87 -1.09 -0.22"], "next_states_found": [{"higher_by_eV": {"HSE06": 0.15}, "net_spin_μB": 1, "structure": "One Ca lies 1.70 Å beyond the sheet's outer plane of atoms, in line with a site of Hf along the normal, with 3 S at 2.66 Å and 1 Hf at 3.39 Å. The sheet bends by 0.2 Å across the cell."}]}, {"charge": 0, "method": "HSE06", "net_spin_μB": 2, "structure": "One Ca lies 1.58 Å beyond the sheet's outer plane of atoms, in line with a site of S on the sheet's far side along the normal, with 3 S at 2.61 Å and 3 Hf at 3.78 Å.", "largest_moments_μB": ["Hf 0.11", "Hf 0.11", "Hf 0.10", "Hf 0.08", "Hf 0.07", "Hf 0.07"], "Bader_charges_e": ["Ca +1.55"], "electrons_spread_over_the_cell": 1, "one_electron_levels_in_the_gap_eV": {"HSE06": ["1.96: up, filled, 56% on Hf, 42% on S"], "r²SCAN+rVV10 with spin–orbit coupling": []}, "nearest_atoms": ["Ca 0.00 0.00 2.91", "S 1.82 1.05 1.36", "S -1.82 1.05 1.36", "S 0.00 -2.10 1.36", "Hf 0.00 2.16 -0.19", "Hf 1.87 -1.08 -0.19", "Hf -1.87 -1.08 -0.19"]}], "lowest_neutral_shapes_of_the_search": [{"method": "r²SCAN+rVV10, roughly, in the small cell", "above_the_lowest_eV": 0.0, "net_spin_μB": 2, "structure": "One Ca lies 1.56 Å beyond the sheet's outer plane of atoms, in line with a site of S on the sheet's far side along the normal, with 3 S at 2.59 Å and 3 Hf at 3.74 (×2) and 3.79 Å."}, {"method": "r²SCAN+rVV10, roughly, in the small cell", "above_the_lowest_eV": 0.17, "net_spin_μB": 0, "structure": "One Ca lies 1.65 Å beyond the sheet's outer plane of atoms, in line with a site of Hf along the normal, with 3 S at 2.62 Å and 1 Hf at 3.32 Å."}], "run_times": ["r²SCAN+rVV10 single point in our DFT code (36 atoms): 14 s on 4 vCPUs (AMD EPYC).", "r²SCAN+rVV10 rough relaxations of the search, up to eight in turn, in our DFT code, 16 runs (37 atoms): 89 to 3,609 s each on 4 vCPUs (AMD EPYC 9755).", "relaxations with a learned potential, and not DFT (37 atoms): 7 s on one shared H100.", "r²SCAN+rVV10 single point in our DFT code, 5 runs (108 to 109 atoms): 43 to 242 s each on 16 vCPUs (AMD EPYC, AMD EPYC 9755, Intel Xeon Platinum 8488C).", "r²SCAN+rVV10 relaxation in our DFT code, 10 runs (109 atoms): 133 to 531 s each on 16 vCPUs (AMD EPYC 9755, Intel Xeon 6975P-C).", "HSE06 single point in our DFT code (108 atoms): 17 s on one H200.", "HSE06 relaxation in our DFT code, 7 runs (109 atoms): 12 to 32 s each on one H100.", "HSE06 search for a lower electronic state in our DFT code, 3 runs (109 atoms): 45 to 51 s each on one H100.", "r²SCAN+rVV10 search for a lower electronic state in our DFT code, 4 runs (109 atoms): 397 to 1,392 s each on 16 vCPUs (AMD EPYC 9755).", "screened hybrid single point in our DFT code (108 atoms): 38 s on one H200.", "screened hybrid single point with a search for a lower electronic state in our DFT code, 3 runs (109 atoms): 47 to 178 s each on one H100.", "rev-vdW-DF2 single point in our DFT code (108 atoms): 30 s on 16 vCPUs (AMD EPYC).", "rev-vdW-DF2 relaxation with a search for a lower electronic state in our DFT code, 3 runs (109 atoms): 117 to 356 s each on 16 vCPUs (AMD EPYC 9755).", "r²SCAN+rVV10 spin–orbit single point in our DFT code (108 atoms): 22 s on one H100.", "r²SCAN+rVV10 spin–orbit single point with a search for a lower electronic state in our DFT code, 3 runs (109 atoms): 22 to 49 s each on one H100."]}